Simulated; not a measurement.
{"formula": "MoO2", "space_group": "Fm-3m", "property": "quasiparticle band gap", "method": {"name": "G₀W₀ from r²SCAN, without phonons or spin–orbit coupling, but for the values that name the coupling", "program": "VASP 6.6.1", "known_error": "We have no test on such magnets, and in our tests on 16 magnetic insulators of 3d metals, G₀W₀ from r²SCAN missed the measured gap, mostly an optical one, by 0.35 eV on average and by 1.1 at worst, and was usually too narrow."}, "notes": ["The d orbitals of Mo are filled as in the ground state, but neither r²SCAN nor G₀W₀ has a U.", "The least direct gap is taken within one spin.", "VASP gives the quasiparticle levels, in the ground state's magnetic order, and our own scripts extrapolate them in k-points and basis and interpolate them between k-points.", "Coordinates of k are in the reciprocal axes of the conventional cell.", "The remaining notes are on the crystal's structure and ground state.", "The gap in r²SCAN+U may be too narrow, but a U on Mo or W can also open a gap in a crystal that is really a metal.", "r²SCAN+U can choose the wrong magnetic order, or give one to a crystal that really has none."], "caution": "The crystal's structure or ground state is in some doubt; see the notes after the results.", "values": {"band_gap_eV": 2.0, "gap_type": "between opposite spins", "valence_top_at": "near k = (0.45, 0.4, 0)", "conduction_bottom_at": "Γ", "least_direct_gap_eV": 3.3, "least_direct_gap_at": "near k = (1, 0.33, 0)", "numerical_error_eV": 0.08, "band_gap_with_spin_orbit_eV": 1.99, "band_gap_in_r²SCAN_eV": 1.37, "distance_between_the_two_spins'_valence_tops_eV": 1.65, "distance_between_the_two_spins'_conduction_bottoms_eV": 0.91, "quasiparticle_weight_at_valence_top": 0.76, "quasiparticle_weight_at_conduction_bottom": 0.76}, "structure": {"cell": {"a": 4.938}, "sites": [["Mo", "4a", 0, 0, 0], ["O", "8c", 0.25, 0.25, 0.25]], "relaxed_in": "r²SCAN+U (U = 2.7 eV on Mo)", "starting_structure": "a calculated one from the Alexandria database"}, "ground_state": {"method": "r²SCAN+U", "program": "our DFT code", "energy_above_hull_meV_per_atom": 0, "band_gap_eV": 2.91, "magnetic_order": "ferromagnetic"}, "notes_on_the_results": {"notes": ["The valence top is in the majority spin, and the conduction bottom in the other.", "In r²SCAN+U the conduction-band bottom lies elsewhere, at X.", "The valence top of the majority spin lies 1.65 eV above the other spin's, and the conduction bottom of the minority spin lies 0.91 eV below the other spin's. The two bottoms lie 0.28 eV apart in r²SCAN+U (with the other spin's lower) and 0.53 eV apart in r²SCAN.", "By their charge within the atoms' spheres, at the nearest k-points that were calculated, the states at the top are 61% Mo d and 23% O p, and those at the bottom 74% Mo d. Those at the other spin's bottom are 78% Mo d and 10% O s. In these runs r²SCAN's own gap is 1.37 eV. The electrons' permittivity ε∞, in the RPA on r²SCAN's orbitals, is 7.9 on the finest mesh. The quasiparticles' weights Z are 0.76 at the top and 0.76 at the bottom.", "Convergence: meshes of 16 and 64 k-points, with the screening and the empty bands cut off at 100 eV, put the two edge states 1.86 eV apart. Extrapolating the mesh changes that by +0.01 eV, and extrapolating the basis by +0.12 eV. These steps are numerical, and only their sum is G₀W₀'s gap. The basis's effect was found on a coarse mesh, with cutoffs of up to 400 eV, and carried to these states by a fit on their orbitals. The gap's numerical error is about ±0.08 eV, mostly from the basis. The error of the conduction bottoms' distance is about ±0.06 eV.", "With spin–orbit coupling and the spins along c, the gap is 1.99 eV and the two spins' conduction bottoms lie 0.90 eV apart. The shifts are those of like states in self-consistent r²SCAN+U, at the edges' k-points and others near them in energy. That run has a U of 4 eV, starts from the collinear filling of the d orbitals, and tries no other.", "The remaining notes are on the crystal's structure and ground state.", "A U works against bonds between atoms of Mo or W, and favours moments in their place. In this crystal, atoms of Mo or W have moments, and their polyhedra share edges or faces. Not all such neighbours really bond. But if these do, their moments, their couplings and the gap may be false, and a form with shorter bonds may be more stable. An oxide may also seem much more stable than it is: of 36 with such moments, the U lowered the energy above the hull in 28, and by over 100 meV per atom in 11."]}, "run_times": {"this_property": ["VASP, G₀W₀@r²SCAN quasiparticle energies with ground states in r²SCAN+U and r²SCAN, 5 runs (3 atoms, spin-polarised): from 42 s (16 k-points, 80 bands, 100 eV screening cutoff) to 1.7 min (2×2×2 k-mesh, 560 bands, 400 eV screening cutoff) on 16 vCPUs (AMD EPYC), summing to 5.4 min.", "VASP, r²SCAN+U band energies with and without spin–orbit coupling, including ground states in r²SCAN+U and r²SCAN (3 atoms, 2×2×2 k-mesh, spin-polarised): 96 s on 16 vCPUs (AMD EPYC).", "Together these used 1.9 vCPU-hours."]}}